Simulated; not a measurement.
{"formula": "Al17O21N3", "space_group": "P1", "property": "elastic stiffness", "method": {"name": "r²SCAN, from the stresses under strains of about 1% with the atoms relaxed, at 0 K", "program": "dft", "known_error": "In our tests of r²SCAN on semiconductors and insulators without moments, the bulk modulus was typically 6% from the measured one (167 crystals), and the shear modulus 4%, mostly too high (57)."}, "notes": ["The constants are the independent ones, in Voigt's notation, with x along a and y in the plane of a and b.", "The first three moduli are a polycrystal's, as Hill's means of Reuss's and Voigt's bounds, and they give the sound speeds and the Debye temperature. The hydrostatic bulk modulus is a single crystal's, in the limit of zero pressure. The minimum conductivity is Cahill's estimate of what vibrations alone would carry in the same solid fully disordered, at high temperature, and isn't the crystal's.", "An elastically stable crystal can still have unstable vibrations.", "The remaining notes are on the crystal's structure and ground state.", "The gap in r²SCAN is typically 20 to 30% too narrow, by our tests."], "structure": {"cell": {"a": 5.656, "b": 7.923, "c": 9.643, "alpha": 66.24, "beta": 73, "gamma": 89.6}, "sites": [["Al", "1a", 0, 0, 0], ["Al", "1a", 0.0035, 0.9971, 0.5058], ["Al", "1a", 0.0824, 0.7012, 0.8335], ["Al", "1a", 0.1705, 0.1707, 0.6706], ["Al", "1a", 0.1809, 0.6571, 0.1637], ["Al", "1a", 0.2632, 0.6252, 0.5082], ["Al", "1a", 0.3358, 0.3366, 0.8489], ["Al", "1a", 0.3517, 0.3309, 0.3306], ["Al", "1a", 0.419, 0.0327, 0.1677], ["Al", "1a", 0.5026, 0.9963, 0.5072], ["Al", "1a", 0.5951, 0.9652, 0.8413], ["Al", "1a", 0.6521, 0.6619, 0.6833], ["Al", "1a", 0.6692, 0.6589, 0.1627], ["Al", "1a", 0.744, 0.3687, 0.505], ["Al", "1a", 0.8243, 0.3295, 0.8465], ["Al", "1a", 0.8287, 0.8228, 0.3447], ["Al", "1a", 0.9233, 0.294, 0.1779], ["O", "1a", 0.0096, 0.2475, 0.0021], ["O", "1a", 0.0145, 0.2391, 0.5029], ["O", "1a", 0.1456, 0.904, 0.1723], ["O", "1a", 0.1682, 0.4164, 0.1891], ["O", "1a", 0.1678, 0.4046, 0.6833], ["O", "1a", 0.1694, 0.9242, 0.6612], ["O", "1a", 0.3206, 0.089, 0.843], ["O", "1a", 0.3272, 0.0814, 0.3427], ["O", "1a", 0.338, 0.5754, 0.8327], ["O", "1a", 0.3429, 0.5828, 0.3256], ["O", "1a", 0.4944, 0.7577, 0.0202], ["O", "1a", 0.504, 0.2407, 0.9958], ["O", "1a", 0.6619, 0.4175, 0.6837], ["O", "1a", 0.6679, 0.4205, 0.1813], ["O", "1a", 0.6804, 0.9111, 0.6662], ["O", "1a", 0.6897, 0.9046, 0.1726], ["O", "1a", 0.8415, 0.0676, 0.3468], ["O", "1a", 0.8399, 0.5764, 0.8219], ["O", "1a", 0.8477, 0.5951, 0.326], ["O", "1a", 0.9982, 0.7589, 0.5003], ["O", "1a", 1.0001, 0.7455, 0.0138], ["N", "1a", 0.4823, 0.2355, 0.5063], ["N", "1a", 0.5239, 0.7585, 0.506], ["N", "1a", 0.8615, 0.0944, 0.8359]], "relaxed_in": "r²SCAN", "starting_structure": "a calculated one from the Materials Project"}, "values": {"bulk_modulus_GPa": 223, "shear_modulus_GPa": 133, "young_modulus_GPa": 332, "poisson_ratio": 0.25, "elastically_stable": true, "elastic_constants_GPa": {"C11": 451, "C12": 164, "C13": 69.4, "C22": 337, "C23": 170, "C33": 411, "C44": 176, "C55": 84.5, "C66": 186, "C14": 3.1, "C15": 3.9, "C16": -0.2, "C24": -14.4, "C25": 2.5, "C26": 3.1, "C34": -11.2, "C35": -1.4, "C36": -0.2, "C45": 2.9, "C46": 1.3, "C56": -6.1}, "density_g_per_cm3": 3.7, "hydrostatic_bulk_modulus_GPa": 222, "bulk_modulus_bounds_GPa": [222, 223], "shear_modulus_bounds_GPa": [123, 142], "universal_anisotropy_index": 0.77, "bulk_over_shear_modulus": 1.67, "young_moduli_along_x_y_z_GPa": [370, 224, 324], "linear_compressibilities_along_x_y_z_per_TPa": [1.44, 1.48, 1.58], "longitudinal_sound_speed_km_per_s": 10.4, "transverse_sound_speed_km_per_s": 5.99, "mean_sound_speed_km_per_s": 6.65, "debye_temperature_K": 947, "minimum_lattice_thermal_conductivity_W_per_m_K": 2.8}, "ground_state": {"method": "r²SCAN", "program": "dft", "energy_above_hull_meV_per_atom": 52, "magnetic_order": "none"}, "run_times": {"this_property": ["r²SCAN relaxation in a fixed cell for the elastic constants, 12 runs (41 atoms, 54 k-points, 4 steps): 39 to 80 s each on 16 vCPUs (AMD EPYC), summing to 9.7 min."]}}